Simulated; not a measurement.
{"formula": "TaCr2Si6", "space_group": "C222", "property": "orbital make-up of the electronic states", "method": {"name": "r²SCAN, with Löwdin's projections of the states", "program": "our DFT code", "known_error": "In our tests on 61 crystals, our DFT code and VASP agreed within 0.05 eV on a centre and 1 point on a share nine times in ten, but another choice of orbitals often changes a share by 10 to 60% of itself, and typically moves a centre by 0.1 eV, or by 0.3 for an early metal's d and 0.7 for a metal's p."}, "notes": ["Our DFT code projects the states on free atoms' orbitals, made orthogonal by Löwdin's method, and our own script averages over energy, so counts and shares are approximate.", "A shell's centre is the mean energy of the middle 80% of its filled states, over all its element's atoms, and its marks are the means around their 10% and 90% points. Its count includes its share of the bonds, so a formally empty shell has one too.", "Energies are from the Fermi level, and states are counted down to −17 eV. A shell may have gaps between its marks, so its centre is a mean and needn't be a level. Weight in a distant band can pull a mark far out, and the centre too.", "Densities of states are of both spins, and are converged to about 5%, except beside narrow peaks and in dips. Those at the Fermi level are averaged over about 0.1 eV, so beside a steep edge they take in its tail.", "The rest of the states lies in shells that aren't named, such as most elements' outer s, or in no orbital, as between the atoms. Most metals' empty p shells aren't projected on, so their neighbours' counts and shares take in part of that weight.", "These states are calculated without spin–orbit coupling, which would split Ta 5d.", "The remaining notes are on the crystal's structure and ground state.", "r²SCAN puts the magnetic metals Cr, Fe and Co too low in energy beside many of their compounds, so one that has been made can seem unstable, most of all where that element is among its competing phases.", "r²SCAN can give a metal moments that are too large, or that the real one lacks, and can choose the wrong order."], "caution": "The crystal's structure or ground state is in some doubt; see the notes after the results.", "structure": {"cell": {"a": 4.575, "b": 7.818, "c": 6.391}, "sites": [["Ta", "2a", 0, 0, 0], ["Cr", "4k", 0.25, 0.25, 0.6617], ["Si", "4g", 0, 0.3348, 0], ["Si", "8l", 0.2396, 0.4163, 0.3401]], "relaxed_in": "r²SCAN", "starting_structure": "a guess, made by putting other elements into a known structure and scaling its cell"}, "values": {"filled_shells": {"Ta 5d": {"electrons_per_atom": 4.7, "centre_eV": -3.41, "lower_mark_eV": -8.3, "upper_mark_eV": -0.9}, "Cr 3d": {"electrons_per_atom": 5.5, "centre_eV": -2.35, "lower_mark_eV": -5.9, "upper_mark_eV": -0.6}, "Si 3p": {"electrons_per_atom": 2.7, "centre_eV": -5.2, "lower_mark_eV": -10.6, "upper_mark_eV": -2.0}}, "states_at_the_fermi_level_per_eV_per_atom": 0.14, "mean_states_per_eV_per_atom_in_ranges_from_the_fermi_level": {"−1.5 to 0 eV": 0.37, "−0.3 to 0 eV": 0.17, "0 to 0.3 eV": 0.3, "0 to 1.5 eV": 0.45}, "shares_at_the_fermi_level_percent": {"Cr 3d": 66, "Ta 5d": 15, "Si 3p": 11, "the rest": 7}, "states_at_the_fermi_level_per_eV_per_atom_of_its_element": {"Ta 5d": 0.19, "Cr 3d": 0.43, "Si 3p": 0.024}}, "ground_state": {"method": "r²SCAN", "program": "our DFT code", "energy_above_hull_meV_per_atom": 89, "magnetic_order": "antiferromagnetic", "kind_of_order_is_decided_in_this_method": false}, "notes_on_the_results": {"notes": ["Within 1.5 eV of the Fermi level the density of states, per eV and atom and averaged over about 0.1 eV, is highest (0.80) at the upper end of that range. Within 1.5 eV of the Fermi level it is lowest (0.077) at +0.45 eV.", "The remaining notes are on the crystal's structure and ground state.", "The magnetic order is undecided, since the lowest states are too close to rank with confidence."]}, "run_times": {"this_property": ["Our DFT code, r²SCAN single point with density of states (18 atoms, 8×8×8 k-mesh, 15×15×15 k-mesh for the density of states, spin-polarised): 1.9 min on 16 vCPUs (AMD EPYC)."]}}